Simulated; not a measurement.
{"formula": "Rb2NiF6", "space_group": "Fm-3m", "property": "dielectric response", "method": {"name": "r²SCAN+U (U = 2.4 eV on Ni) perturbation theory, at 0 K", "program": "dft", "known_error": "In our tests against measurements, in r²SCAN without a U, electronic permittivities under 5, in transition metals' compounds, were typically 10% off (4 crystals), and static ones under 20 were 4% off (85, mostly measured at room temperature)."}, "notes": ["The indices and the reflectance, at normal incidence, hold well below the gap and above the vibrations, and the polarisability is by Clausius and Mossotti's relation.", "Tensors have x along a and y in the plane of a and b, and a Born tensor is that of the atom at its site's listed position, with a row for each direction of the field.", "The listed frequencies are harmonic, at Γ and transverse, with each degenerate set given once. Stability away from Γ wasn't calculated.", "The remaining notes are on the crystal's structure and ground state.", "In a compound of low-spin Fe, Co or Ni without moments, the gap in r²SCAN+U can be too wide as well as too narrow."], "structure": {"cell": {"a": 8.408}, "sites": [["Rb", "8c", 0.25, 0.25, 0.25], ["Ni", "4a", 0, 0, 0], ["F", "24e", 0.2117, 0, 0]], "relaxed_in": "r²SCAN+U (U = 2.4 eV on Ni)", "starting_structure": "a measured one from the Crystallography Open Database"}, "values": {"static_permittivity": 4.57, "electronic_permittivity": 2.24, "ionic_permittivity": 2.33, "refractive_index": 1.5, "principal_refractive_indices": [1.497, 1.497, 1.497], "birefringence": 0.0, "reflectance_below_the_gap": 0.04, "electronic_polarisability_Å3_per_formula_unit": 10.4, "static_permittivity_tensor": [[4.57, 0, 0], [0, 4.57, 0], [0, 0, 4.57]], "electronic_permittivity_tensor": [[2.24, 0, 0], [0, 2.24, 0], [0, 0, 2.24]], "born_charges_e": [{"site": "Rb", "mean": 1.22}, {"site": "Ni", "mean": 2.1}, {"site": "F", "mean": -0.76, "tensor": [[-1.25, 0, 0], [0, -0.51, 0], [0, 0, -0.51]]}], "infrared_active_frequencies_cm-1": [104, 350, 646], "permittivity_that_each_adds": [2.1, 0.02, 0.2], "other_optical_frequencies_cm-1": [86, 96, 259, 303, 518, 570], "highest_polar_longitudinal_frequency_cm-1": 675}, "ground_state": {"method": "r²SCAN+U", "program": "dft", "energy_above_hull_meV_per_atom": 0, "magnetic_order": "none"}, "notes_on_the_results": {"notes": ["Of the 2.33 that the ions add to the mean permittivity, 2.10 comes from the vibration at 104 cm⁻¹ (kinetic energy 50% Rb, 32% F and 18% Ni) and 0.20 from that at 646 cm⁻¹ (52% F and 48% Ni). The polar vibrations' mean frequency, weighted by what each adds and taken over inverse squares, is 109 cm⁻¹.", "The lowest optical vibration's kinetic energy is 100% Rb, and the highest one's 52% F and 48% Ni.", "The structure's symmetry forbids piezoelectricity."]}, "run_times": {"this_property": ["r²SCAN+U DFPT Γ-point phonons, permittivity and Born charges with their ground state (9 atoms, 4×4×4 k-mesh, further k-points of its own for the field's response): 37 s on 4 vCPUs (AMD EPYC)."]}}